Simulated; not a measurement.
{"formula": "Sr2Mg12Ag5", "space_group": "R-3m", "property": "orbital make-up of the electronic states", "method": {"name": "r²SCAN, with Löwdin's projections of the states", "program": "our DFT code", "known_error": "In our tests on 61 crystals, our DFT code and VASP agreed within 0.05 eV on a centre and 1 point on a share nine times in ten, but another choice of orbitals often changes a share by 10 to 60% of itself, and typically moves a centre by 0.1 eV, or by 0.3 for an early metal's d and 0.7 for a metal's p."}, "notes": ["Our DFT code projects the states on free atoms' orbitals, made orthogonal by Löwdin's method, and our own script averages over energy, so counts and shares are approximate.", "A shell's centre is the mean energy of the middle 80% of its filled states, over all its element's atoms, and its marks are the means around their 10% and 90% points. Its count includes its share of the bonds, so a formally empty shell has one too.", "Energies are from the Fermi level, and states are counted down to −12 eV. A shell may have gaps between its marks, so its centre is a mean and needn't be a level. Weight in a distant band can pull a mark far out, and the centre too.", "Densities of states are of both spins, and are converged to about 5%, except beside narrow peaks and in dips. Those at the Fermi level are averaged over about 0.1 eV, so beside a steep edge they take in its tail.", "The empty d shell of Sr is projected on for the shares, and not for the counts.", "The d shell of Sr is wide enough to take in part of the neighbours' states, so its weight at the Fermi level can be too high."], "caution": "Some of these results are doubtful; see the notes after them.", "structure": {"cell": {"a": 10.148, "c": 14.718}, "sites": [["Sr", "6c", 0, 0, 0.3463], ["Mg", "18f", 0.2877, 0, 0], ["Mg", "18h", 0.154, 0.846, 0.183], ["Ag", "6c", 0, 0, 0.0976], ["Ag", "9d", 0.5, 0, 0.5]], "relaxed_in": "r²SCAN", "starting_structure": "a calculated one from the Alexandria database"}, "values": {"filled_shells": {"Ag 4d": {"electrons_per_atom": 9.9, "centre_eV": -5.16, "lower_mark_eV": -5.7, "upper_mark_eV": -4.2}}, "states_at_the_fermi_level_per_eV_per_atom": 0.41, "mean_states_per_eV_per_atom_in_ranges_from_the_fermi_level": {"−1.5 to 0 eV": 0.41, "−0.3 to 0 eV": 0.45, "0 to 0.3 eV": 0.4, "0 to 1.5 eV": 0.35}, "shares_at_the_fermi_level_percent": {"Sr 4d": 26, "Ag 4d": 2, "the rest": 72}, "states_at_the_fermi_level_per_eV_per_atom_of_its_element": {"Sr 4d": 1.03, "Ag 4d": 0.026}}, "ground_state": {"method": "r²SCAN", "program": "our DFT code", "energy_above_hull_meV_per_atom": 48, "magnetic_order": "none"}, "notes_on_the_results": {"notes": ["Within 1.5 eV of the Fermi level the density of states, per eV and atom and averaged over about 0.1 eV, is highest (0.47) at −0.30 eV. Within 1.5 eV of the Fermi level it is lowest (0.21) at +1.45 eV.", "The rest of the states lies in shells that aren't named, such as most elements' outer s, or in no orbital, as between the atoms. At the Fermi level it is so large that the named shells are a poor description. Most metals' empty p shells aren't projected on, so their neighbours' counts and shares take in part of that weight."]}, "run_times": {"this_property": ["Our DFT code, r²SCAN single point with density of states, 2 runs (19 atoms, 5×5×5 k-mesh, 9×9×9 k-mesh for the density of states): 37 to 42 s each on 16 vCPUs.", "Of these, the runs added for the analysis of the shells (methods run: r²SCAN) used 11 vCPU-minutes.", "Of these, the runs added for the analysis of the Fermi level (methods run: r²SCAN) used 9.9 vCPU-minutes.", "A calculation may also rest on runs that weren't added for it."]}}